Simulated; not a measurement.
{"formula": "RbLi6(BO3)2F", "space_group": "Pnma", "property": "relaxed structure and formation energy", "method": {"name": "r²SCAN", "program": "dft", "known_error": "On oxides and halides in our tests, it missed measured formation enthalpies by 0.07 eV per atom and volumes by 1% on average. Its competing phases and elements may have used any of our builds. Put on one zero, their energies agreed within 0.13 meV per atom in nine of ten, but about one magnetic run in fifty ended in another state."}, "notes": ["A learned potential took the relaxation's first steps, and DFT finished it. No distortion of lower symmetry was looked for, except any that an order of spins or orbitals brings, so the crystal may be unstable against one.", "The hull is built from a list of measured and predicted phases of these elements, in the same method. Most of those were relaxed by a learned potential and then loosely by DFT, which in a few left the potential's cell as it was.", "A label such as Li1 counts that element's sites, in the structure's order.", "Our list of phases has no other structure of this formula, so none was compared.", "The gap in r²SCAN is typically 20 to 30% too narrow, by our tests."], "structure": {"cell": {"a": 8.427, "b": 15.972, "c": 5.08}, "sites": [["Rb", "4c", 0.1245, 0.25, 0.1127], ["Li", "8d", 0.0729, 0.0579, 0.8636], ["Li", "8d", 0.2001, 0.0372, 0.2981], ["Li", "8d", 0.2135, 0.6391, 0.1176], ["B", "8d", 0.0704, 0.587, 0.5946], ["O", "8d", 0.071, 0.1055, 0.5229], ["O", "8d", 0.0776, 0.5713, 0.8642], ["O", "8d", 0.2096, 0.5773, 0.4518], ["F", "4c", 0.3171, 0.25, 0.5907]], "relaxed_in": "r²SCAN", "before_relaxation": {"source": "a measured one from the Crystallography Open Database", "space_group": "Pnma", "cell": {"a": 8.414, "b": 15.96, "c": 5.081}, "sites": [["Rb", "4c", 0.124, 0.25, 0.1185], ["Li", "8d", 0.0717, 0.0581, 0.8628], ["Li", "8d", 0.1989, 0.0374, 0.2953], ["Li", "8d", 0.2121, 0.6394, 0.121], ["B", "8d", 0.07, 0.5876, 0.5942], ["O", "8d", 0.0699, 0.1064, 0.5244], ["O", "8d", 0.0753, 0.572, 0.8596], ["O", "8d", 0.2089, 0.5777, 0.4519], ["F", "4c", 0.3198, 0.25, 0.5906]]}}, "values": {"formation_energy_eV_per_atom": -2.471, "energy_above_hull_meV_per_atom": 5, "cohesive_energy_eV_per_atom": 5.0, "band_gap_eV": 5.12, "gap_is_direct": false, "least_direct_gap_eV": 5.24, "density_g_per_cm3": 2.56, "volume_Å3_per_atom": 10.68, "magnetic_order": "none", "dimensions_of_bonding": 3, "is_polar": false, "nearest_neighbours_Å": {"B–O": 1.36, "Li–F": 1.79, "Li–O": 1.89, "Rb–F": 2.79}, "neighbours": {"Rb": "3 F (1 at 2.79, 1 at 2.92 and 1 at 3.11 Å) and 4 O (2 at 3.14 and 2 at 3.20 Å) [2 more O at 3.33 Å]", "Li1": "4 O (2 at 1.89, 1 at 1.91 and 1 at 2.06 Å) [LiO₄, with angles of 97 to 128°]", "Li2": "5 O (4 at 1.92 to 2.02 and 1 at 2.54 Å) and 3 Li (1 at 2.41, 1 at 2.47 and 1 at 2.48 Å) [1 more O at 2.99 Å]", "Li3": "1 F at 1.79 Å and 3 O (1 at 1.95, 1 at 1.96 and 1 at 2.04 Å) [LiFO₃ tetrahedron, angles 95 to 124°]", "B": "3 O (1 at 1.36 and 2 at 1.39 Å)", "O1": "1 B at 1.36 Å, 3 Li (1 at 1.89, 1 at 1.92 and 1 at 1.95 Å) and 1 Rb at 3.14 Å", "O2": "1 B at 1.39 Å and 5 Li (4 at 1.89 to 2.06 and 1 at 2.54 Å)", "O3": "1 B at 1.39 Å, 4 Li at 1.91 to 2.02 Å and 1 Rb at 3.20 Å", "F": "2 Li at 1.79 Å (161° apart) and 3 Rb (1 at 2.79, 1 at 2.92 and 1 at 3.11 Å)"}, "shortest_distances_of_other_pairs_Å": {"Li–B": 2.33, "Rb–Li": 3.35, "Rb–B": 3.42}, "lowest_mixture_of_other_formulas": [{"formula": "Li3BO3", "space_group": "P2_1/c", "share_of_atoms": 0.875, "formation_energy_eV_per_atom": -2.42, "structure_is_from": "the Materials Project"}, {"formula": "RbF", "space_group": "Fm-3m", "share_of_atoms": 0.125, "formation_energy_eV_per_atom": -2.87, "structure_is_from": "the Materials Project"}], "energy_above_that_mixture_meV_per_atom": 5}, "measured": ["Measured at an unlisted temperature: a = 8.414 Å, b = 15.960 Å and c = 5.081 Å (Wu et al., Inorganic Chemistry, 2014; COD 4341822). The relaxed volume is 0.2% larger. In the measured cell, the relaxed fractional coordinates put every atom within 0.04 Å of its measured place.", "Measured: volume 10.66 Å³/atom (296 K, diffraction)."], "notes_on_the_results": {"notes": ["Through its 4 O, Li1 shares edges with 4 Li, and corners with 5 Li (Li–O–Li 77 to 137°) and 4 B. Through its 5 O, Li2 shares edges with 3 Li and 2 B, and corners with 10 Li (Li–O–Li 77 to 155°) and 1 B. Through its 3 O and 1 F, Li3 shares edges with 2 Li, and corners with 6 Li (Li–O/F–Li 89 to 161°) and 3 B. Through its 3 O, B shares edges with 2 Li, and corners with 8 Li. That count leaves out Rb.", "The formation energy is relative to bcc Rb, bcc Li, α-rhombohedral B, O₂ molecules and F₂ molecules.", "The relaxed crystal is itself among the listed phases, one from the Materials Project, and the Materials Project or the COD lists a sample in its space group.", "No moments survive from a start with parallel spins.", "The band gap is indirect, from a point near k = (0, 0, 0.4) to Γ. The least direct gap lies at Γ. Here k is in the reciprocal axes of the conventional cell."]}, "run_times": {"relaxation_and_ground_state": ["The learned potential PET-MAD, first guess at the structure, which DFT may not use (64 atoms): 15 s on 4 vCPUs (AMD EPYC).", "r²SCAN single point, 2 runs (64 atoms): 11 s (12 k-points, spin-polarised) and 19 s (64 k-points) on 16 vCPUs (AMD EPYC).", "r²SCAN relaxation (64 atoms, 12 k-points, 6 steps): 14 s on 16 vCPUs (AMD EPYC).", "r²SCAN single point with band energies, 2 runs (64 atoms, 12 k-points): 14 s (bands at 16 k-points) and 20 s (bands at 36 k-points) on 16 vCPUs (AMD EPYC).", "Together these used 22 vCPU-minutes."]}}